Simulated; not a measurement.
{"formula": "BaCoP2O7", "space_group": "P-1", "property": "surface energy and band edges", "of": {"face": "(0 1 0)", "termination": "CoO2, with O at 0.30 Å beneath it as cut"}, "method": {"name": "r²SCAN+U (U = 2.3 eV on Co) on a slab, with HSE06 for the band edges that are marked so", "program": "dft", "known_error": "Magnets with a gap are untested, and on ten faces of other crystals ionisation energies were on average 0.8 eV too low in r²SCAN and 0.4 eV off in HSE06, and up to 1.7 and 1.1 too low. No slab in those tests had a U."}, "notes": ["The slab was started in the crystal's magnetic order, and no other was tried at the face.", "The moments are sizes, for each element's outermost atoms, however deep those lie. Each is within a sphere whose radius is about 0.4 of its atom's shortest bond, so a change in that bond at the face changes the value by that alone.", "The cut breaks 4.9 Ba–O (2.84 Å) and 4.9 Co–O (2.05 Å) bonds per nm², for the two new faces together.", "The slab is bare and stoichiometric. A learned potential (PET-OMat) chose its cut and starting positions, from which r²SCAN+U relaxed it, with its middle held. A reconstruction may have been missed.", "The remaining notes are on the crystal's structure and ground state.", "In our tests on oxides, the gap in r²SCAN with a U missed measured ones by 0.5 eV on average, and was about as often too wide as too narrow.", "r²SCAN+U can choose the wrong magnetic order, or give one to a crystal that really has none."], "caution": "Some of these results are doubtful; see the notes after them.", "values": {"surface_energy_J_per_m2": 0.4, "ionisation_energy_eV": 6.59, "electron_affinity_eV": 2.74, "ionisation_energy_hse06_eV": 7.1, "electron_affinity_hse06_eV": 2.13, "gap_at_face_eV": 3.85, "tensile_surface_stress_averaged_over_directions_N_per_m": 0.5, "outer_atoms_move_out_from_slab_middle_A": {"O": -0.09, "Co": -0.39}, "moment_within_spheres_of_topmost_atoms_μB": {"Co": 2.58}, "their_moment_within_spheres_in_the_crystal_μB": {"Co": 2.59}}, "structure": {"cell": {"a": 5.337, "b": 7.33, "c": 7.596, "alpha": 102.75, "beta": 91.89, "gamma": 94.03}, "sites": [["Ba", "2i", 0.2037, 0.2761, 0.4316], ["Co", "2i", 0.1975, 0.1157, 0.8958], ["P", "2i", 0.2912, 0.6884, 0.9008], ["P", "2i", 0.2995, 0.7682, 0.2869], ["O", "2i", 0.0722, 0.8867, 0.2999], ["O", "2i", 0.1048, 0.8438, 0.9105], ["O", "2i", 0.2123, 0.52, 0.7554], ["O", "2i", 0.2726, 0.6262, 0.0912], ["O", "2i", 0.2957, 0.6511, 0.4272], ["O", "2i", 0.4394, 0.2278, 0.1059], ["O", "2i", 0.4533, 0.1113, 0.7032]], "relaxed_in": "r²SCAN+U (U = 2.3 eV on Co)", "starting_structure": "a measured one from the Crystallography Open Database", "slab": {"atoms": 132, "thickness_A": 21.4, "surface_cell": {"a": 7.6, "b": 10.67, "gamma": 91.9}}}, "ground_state": {"method": "r²SCAN+U", "program": "dft", "energy_above_hull_meV_per_atom": 0, "magnetic_order": "antiferromagnetic"}, "notes_on_the_results": {"notes": ["In HSE06 the crystal and the slab may have their open shells in different states, so its band edges are less sure.", "The surface stress isn't converged with thickness: a thinner slab gives 0.1 N/m.", "In the slab's middle, the orbitals that have a U started from the crystal's own filling. Near its faces they went on from a thinner slab's, which had started from that too. The free atoms were slightly shaken. Some or all of the outer Co ions ended in another filling than the crystal's. The outer ions' other fillings weren't searched, and one may lie lower.", "Another cut of this face gives 0.39 J/m²."]}, "run_times": {"this_property": ["The learned potential PET-OMat, first guess at the structure, which DFT may not use (44 atoms): 12 s on 4 vCPUs (Intel Xeon).", "The learned potential PET-OMat, screening and relaxations of candidate slabs, 4 runs: from 3.5 min (at most 96 atoms, 1 face) to 15 min (at most 200 atoms, 9 faces) on 16 vCPUs, summing to 32 min.", "r²SCAN+U relaxation in a fixed cell, 11 runs (spin-polarised): from 2.2 min (44 atoms, 24 k-points, 6 steps) to 13 min (88 atoms, 6 k-points, cell with vacuum, 10 steps) on 16 vCPUs (AMD EPYC), summing to 75 min.", "r²SCAN+U single point, 15 runs (spin-polarised): from 27 s (44 atoms, 24 k-points) to 5.0 min (132 atoms, 9 k-points, cell with vacuum) on 16 vCPUs (AMD EPYC), summing to 29 min.", "r²SCAN+U single point with band energies, 6 runs (spin-polarised): from 15 s (44 atoms, 12 k-points, bands at 1 k-point) to 11 min (132 atoms, 6 k-points, bands at 17 k-points, cell with vacuum) on 16 vCPUs (AMD EPYC), summing to 38 min.", "HSE06 single point with band energies (44 atoms, 12 k-points, bands at 1 k-point, spin-polarised): 2.4 min on 16 vCPUs (AMD EPYC).", "HSE06 single point, 4 runs (88 atoms, spin-polarised, cell with vacuum): from 1.8 h (2 k-points) to 5.5 h (4 k-points) on 32 vCPUs (AMD EPYC), summing to 17 h.", "Together these used 594 vCPU-hours.", "These runs were for 4 cuts of its faces together."]}}